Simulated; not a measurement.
{"formula": "Ba2Au4Ga3Sn", "space_group": "P-4m2", "property": "Mössbauer parameters", "of": {"nucleus": "197Au"}, "method": {"name": "r²SCAN", "program": "dft", "known_error": "Those of linear gold(I) were 11 to 38% too small, and those of square-planar gold(III) up to 1.9 mm/s off, most of all where the measured one is near zero."}, "notes": ["Spin–orbit coupling is left out, which can move the gradients at and beside Au and Sn. In our tests it moved some heavy elements' by next to nothing, and Bi's in Bi₂Se₃ by over half.", "The line was fitted to shifts from −1.47 to +2.45 mm/s, so one outside that range may be further off."], "values": {"sites": {"Au1": {"isomer_shift_mm_per_s": null, "quadrupole_splitting_mm_per_s": 2.16, "Vzz_1e21_V_per_m2": 20.4, "asymmetry": 0, "Vzz_axis": "along c"}, "Au2": {"isomer_shift_mm_per_s": null, "quadrupole_splitting_mm_per_s": 2.11, "Vzz_1e21_V_per_m2": 19.9, "asymmetry": 0, "Vzz_axis": "along c"}, "Au3": {"isomer_shift_mm_per_s": null, "quadrupole_splitting_mm_per_s": 0.87, "Vzz_1e21_V_per_m2": 8.13, "asymmetry": 0.26, "Vzz_axis": "at right angles to c"}}}, "structure": {"cell": {"a": 4.735, "c": 10.565}, "sites": [["Ba", "2g", 0, 0.5, 0.245], ["Au", "1a", 0, 0, 0], ["Au", "1b", 0.5, 0.5, 0], ["Au", "2g", 0, 0.5, 0.6382], ["Ga", "1c", 0.5, 0.5, 0.5], ["Ga", "2g", 0, 0.5, 0.8868], ["Sn", "1d", 0, 0, 0.5]], "relaxed_in": "r²SCAN", "starting_structure": "a calculated one from the Alexandria database"}, "ground_state": {"method": "r²SCAN", "program": "dft", "energy_above_hull_meV_per_atom": 3, "magnetic_order": "none"}, "notes_on_the_results": {"notes": ["The parameters are for atoms at rest. Velocities are for the γ ray of 77.3 keV. The splitting has the sign of eQVzz, for the ground level's tabulated quadrupole moment Q of +547 mb (Stone, IAEA, INDC(NDS)-0833, 2021). A site's number counts its element's sites in the structure's order.", "At Au1 the isomer shift comes out as +4.42 mm/s.", "At Au2 the isomer shift comes out as +4.38 mm/s.", "At Au3 the isomer shift comes out as +3.94 mm/s.", "By Löwdin's projections in the DFT code, Au1's d orbitals hold 9.62 electrons, and dxy + dx²−y² − (dxz + dyz)/2 − dz² is −0.02, with z along the axis of Vzz; Au2's d orbitals hold 9.62 electrons, and dxy + dx²−y² − (dxz + dyz)/2 − dz² is −0.02, with z along the axis of Vzz; Au3's d orbitals hold 9.59 electrons, and dxy + dx²−y² − (dxz + dyz)/2 − dz² is 0.00, with z along the axis of Vzz. These counts move charge from anions to cations, so they compare only between sites with like neighbours, and to about 0.03 electron. A positive imbalance makes Vzz more positive, but uneven p orbitals, which aren't counted, often outweigh it.", "The isomer shift is against a source in Pt, from the density at the nucleus by a straight line that is fitted to the measured shifts of 12 sites. It misses those by nearly a fifth of their range, so the shift isn't given as a value."]}, "run_times": {"this_property": ["r²SCAN single point with electric field gradients (10 atoms, 1,620 k-points): 89 s on 4 vCPUs (Intel Xeon).", "r²SCAN single point with electric field gradients on a coarser k-mesh as a check (10 atoms, 768 k-points): 48 s on 4 vCPUs (Intel Xeon).", "r²SCAN single point (10 atoms, 384 k-points): 42 s on 4 vCPUs (AMD EPYC).", "Together these used 12 vCPU-minutes."]}}